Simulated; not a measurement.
{"formula": "La2MnScS6", "space_group": "P2_1/c", "property": "magnetic ground state among collinear orders", "method": {"name": "r²SCAN", "program": "dft", "known_error": "On insulators without a U in our tests, it told rightly whether a magnet has a net moment or is an antiferromagnet in 124 of 135, missed measured ordered moments by 0.4 μB on average, and gave an order to 9 of 22 that really have none. Its competing phases and elements may have used one too. Put on one zero, their energies agreed within 0.13 meV per atom in nine of ten, but about one magnetic run in fifty ended in another state."}, "notes": ["The moments are spins alone, and a site's is that within a sphere whose radius is about 0.4 of its atom's shortest bond.", "A label such as S1 counts that element's sites, in the structure's order."], "caution": "Some of these results are doubtful; see the notes after them.", "structure": {"cell": {"a": 6.485, "b": 7.255, "c": 11.347, "beta": 124.62}, "sites": [["La", "4e", 0.2132, 0.1002, 0.7482], ["Mn", "2a", 0, 0, 0], ["Sc", "2d", 0.5, 0, 0.5], ["S", "4e", 0.1282, 0.1833, 0.4455], ["S", "4e", 0.2601, 0.68, 0.4502], ["S", "4e", 0.3486, 0.0219, 0.2393]], "relaxed_in": "r²SCAN", "starting_structure": "a calculated one from the Alexandria database"}, "values": {"magnetic_order": "antiferromagnetic", "kind_of_order_is_decided_in_this_method": true, "net_moment_μB_per_formula_unit": 0.0, "site_moments_μB": {"Mn": [3.65, -3.65], "S1": [0.04, -0.04], "S2": [0.04, -0.04], "S3": [0.03, -0.03]}, "list_of_orders": [{"order": "the ground state's order (spins opposed in all of the Mn–Mn pairs at 6.49 Å, half at 6.73 Å and all at 7.26 Å)", "energy_meV_per_magnetic_atom": -3.2}, {"order": "spins opposed in none of the Mn–Mn pairs at 6.49 Å, half at 6.73 Å and all at 7.26 Å", "energy_meV_per_magnetic_atom": -2.8}, {"order": "spins opposed in all of the Mn–Mn pairs at 6.49 Å, half at 6.73 Å and none at 7.26 Å", "energy_meV_per_magnetic_atom": -2.0}, {"order": "spins opposed in none of the Mn–Mn pairs at 6.49 Å, all at 6.73 Å and none at 7.26 Å", "energy_meV_per_magnetic_atom": -0.6}, {"order": "parallel spins", "energy_meV_per_magnetic_atom": 0}]}, "ground_state": {"method": "r²SCAN", "program": "dft", "energy_above_hull_meV_per_atom": 28}, "notes_on_the_results": {"notes": ["By their coarse meshes of k-points, the list's energies can be several meV off.", "Spins are opposed in all of the Mn–Mn pairs at 6.49 Å and in half at 6.73 Å. The spins form alternating (1 1 −1) layers, 4.8 Å apart. With its spins parallel, the net moment is 4.00 μB per formula unit, which counts the spin outside the spheres too.", "This is the lowest state found from eight collinear starts. The list's distances and energies, per Mn, are from rougher runs with fewer k-points, on the structure relaxed from parallel spins. With the full k-points, and relaxed only where that promised a gain, this state lies 3.2 meV per Mn below parallel spins. Relaxing this order promised next to no gain, so its structure is the one to which the parallel start relaxed. The list leaves out further states, from +0.3 up.", "Calculated moments can open a gap as narrow as this crystal's in one that is really a metal, as r²SCAN's do in TaSe₂, though a real gap may also be wider."]}}